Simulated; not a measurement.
{"formula": "BaPtTeO6", "space_group": "P312", "property": "piezoelectric response", "method": {"name": "r²SCAN, from the Berry phases and stresses of strained cells, the Born charges and the vibrations at Γ, at 0 K", "program": "dft", "known_error": "In our tests of r²SCAN on three crystals like wurtzite, d₃₃ was 2 to 20% from the measured one, and a soft crystal's coefficients, or those whose electrons' and atoms' parts largely cancel, can be much further off."}, "notes": ["The coefficients are the independent ones of one domain, in Voigt's notation, with x along a and y in the plane of a and b. e is for a held strain, and d for a free crystal. Both change sign in the inverted crystal.", "The values leave out spin–orbit coupling.", "The remaining notes are on the crystal's structure and ground state.", "In our tests on compounds of Rh, Ir, Pd, Pt or Au with oxygen or a halogen, the gap in r²SCAN was typically 30 to 50% narrower than HSE06's, which may itself be too wide.", "With spin–orbit coupling a gap in r²SCAN is usually too narrow, so it needn't be nearer the real one than the gap without."], "structure": {"cell": {"a": 5.255, "c": 5.831}, "sites": [["Ba", "1a", 0, 0, 0], ["Pt", "1d", "1/3", "2/3", 0.5], ["Te", "1f", "2/3", "1/3", 0.5], ["O", "6l", 0.3773, 0.01, 0.6865]], "relaxed_in": "r²SCAN", "starting_structure": "a calculated one, made by putting other elements into a structure from the Materials Project or the Crystallography Open Database and relaxing it with the learned potential PET-OMat"}, "values": {"largest_longitudinal_e_C_per_m2": 0.27, "largest_longitudinal_d_pC_per_N": 3.7, "largest_shear_d_pC_per_N": 8.1, "size_of_hydrostatic_d_pC_per_N": 0.0, "largest_longitudinal_g_mV_m_per_N": 39.7, "largest_thickness_coupling_k2_percent": 0.4, "largest_shear_thickness_coupling_k2_percent": 2.1, "largest_clamped_film_e31f_C_per_m2": 0.44, "largest_harvesting_figure_GPa": 2.1, "e_C_per_m2": {"e14": -0.07, "e22": -0.27}, "d_pC_per_N": {"d14": -4.8, "d22": -3.7}, "elastic_constants_GPa": {"C11": 201, "C12": 109, "C13": 60.1, "C33": 122, "C44": 36.6, "C15": -13.9}}, "ground_state": {"method": "r²SCAN", "program": "dft", "energy_above_hull_meV_per_atom": 0, "magnetic_order": "none"}, "notes_on_the_results": {"notes": ["The longitudinal e is largest in size along the lattice's [1 −1 0], at −0.27 C/m². Of that, +0.11 comes from the electrons with the atoms held, and −0.38 from the atoms' shifts, to which the vibration at 495 cm⁻¹ (88% O, by kinetic energy) gives −0.25.", "A plate's most nearly longitudinal thickness vibration has a coupling k² of up to 0.4%, with the plate's normal along the lattice's [1 −1 0]. Along it, the static permittivity with the cell held is 10.2, and the stiffness against stretching is 201 GPa. A shear thickness vibration's k² is up to 2.1%, with the normal along (x, y, z) = (−0.94, 0.00, 0.35). Its motion is along (x, y, z) = (0.00, 1.00, 0.00), with an e of 0.26 C/m² in size and a stiffness at zero field of 35.5 GPa. The static permittivity along that normal is 9.9.", "In a film that its substrate holds in the plane, the transverse coefficient e₃₁,f, which is the charge on its faces for a stretch in the plane, is up to 0.44 C/m² in size, with the film's normal along the lattice's [1 −1 0]. With that normal, e₃₁,f is +0.44 C/m² for a stretch along (x, y, z) = (0.48, 0.84, −0.25), against +0.06 for one across that. Of the +0.44, −0.27 comes from the electrons with the atoms held, and +0.71 from the atoms' shifts, to which the vibration at 495 cm⁻¹ (88% O, by kinetic energy) gives +0.47. The harvesting figure e₃₁,f²/ε is up to 2.1 GPa, with the normal along the lattice's [1 −1 0], where the film's relative permittivity is 10.2.", "In size, the largest longitudinal d is 3.7 pC/N, along the lattice's [1 −1 0]. The largest voltage coefficient g of a plate with electrodes on its faces, which is d over the free crystal's permittivity, both along its normal, is 39.7 mV m/N, along the lattice's [1 −1 0]. The largest shear coefficient of any cut is 8.1 pC/N in size, with the field along (x, y, z) = (−0.96, 0.00, 0.28), and the shear in a plane that contains the field. The crystal isn't polar, so an equal pressure on all sides gives no polarisation."]}, "run_times": {"this_property": ["r²SCAN DFPT Γ-point phonons, permittivity and Born charges with their ground state (9 atoms, 5×5×5 k-mesh, further k-points of its own for the field's response): 23 s on 16 vCPUs (AMD EPYC).", "r²SCAN single point with Berry-phase polarisation, 5 runs (9 atoms, 5×5×5 k-mesh): 9 to 13 s each on 4 vCPUs (AMD EPYC), summing to 59 s.", "Together these used 10 vCPU-minutes."]}}